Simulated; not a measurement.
{"property": "core-level binding energies and their shifts (XPS)", "surface": "Si₀.₅Ge₀.₅(100)-(2×1), with one H on each dimer atom", "species": "SiCl2 (silicon dichloride), after a reaction on the surface. Its Si is bonded to 1 Ge and 1 Si of the surface. It has gone into one of the slab's bonds. Within the slab 1 Ge–Si bond opened.", "structure_from": "r²SCAN+rVV10 in our DFT code relaxed it, after a search with a learned potential. That search was for the whole adsorbate and met this product on the way, so other products may lie lower, and the barrier to it wasn't calculated. In that functional it lies at -2.22 eV from the clean slab and the free adsorbate.", "slab": "The slab was cut from the bulk crystal, with 7 atomic layers and an H-capped back. The lowest 2 layers and their H are held. Here its cell has 29 Si, 28 Ge, 24 H and 2 Cl in all, on 1.22 nm², which makes 0.82 of the added species per nm². The alloy is one random arrangement, with each layer half Ge and every dimer Si–Ge, whereas Ge gathers at a real face.", "definition": "A binding energy is the energy that takes one electron out of that atom's core shell, with the other electrons relaxed and the nuclei held, as in the main line of an X-ray photoelectron spectrum (XPS). It counts from the clean face's vacuum level, with the substrate's own lines held where they are on the clean face, as spectra are aligned in practice. A measured spectrum counts from the sample's Fermi level, and so lies several eV lower, so it's the distances between the lines here, the substrate's included, that compare with one. A shift is this line less the other, so that a positive one is a higher binding energy. Its initial-state part is the change in the depth of the shell's Kohn–Sham level without a hole, and its final-state part is the rest, which is negative where the hole is better screened. Satellites, multiplets and vibrations are left out.", "method": "Plane-wave PAW DFT in VASP 6.6.1, in r²SCAN, HSE06 and PBEsol, all on that one structure, with a cutoff of 450 eV, real-space projectors, Gaussian smearing of 0.05 eV, a shifted 2×2 mesh, and the Coulomb kernel cut off across the vacuum. The PAW files are Si_GW, Ge_d, H and Cl_GW. Each energy is the difference of two self-consistent total energies, with and without the hole (ΔSCF). The hole is spherical and has no spin, and the rest of the core is frozen. The runs have no spin. The electron leaves the slab. Our own classical correction turns the thin slab, with a hole in every cell, into a thick solid with one hole. It treats the hole as a charge in a layered dielectric (after Komsa and Pasquarello, Phys. Rev. Lett. 110, 095505, 2013), whose permittivity is the slab's own answer to a field in r²SCAN. With a hole the bands' fillings are held, with few or no empty bands, so VASP's warnings of too few bands and of their order are expected. The energy is minimised until a step gains under 3 meV, or for at most 16 steps (twice, if those still gain over 30), in PBEsol from the ground state's orbitals, and then in each other functional from the last one's. That aims at the state which grows out of the ground state, though where the hole pulls an empty level down, electrons can drift into it. Ge's 3d shell is in the valence, so a hole in its 3p shell stands in for one in 3d. HSE06 took one point of that mesh, plus r²SCAN's change from there to the whole mesh. Charges are Bader's, from critic2, and count the hole's own. They're only a rough guide to a shift, since a hole makes its atom's basin swell, and the border between two atoms of one element moves easily. So a species' gain of Bader electrons overstates what the hole draws from the slab, most of all where its atom is bonded to the surface. A bond here is a distance within about 0.4 Å of the sum of two covalent radii.", "scale": "The calculation gives only differences, so each functional is made to match one measured line of each element, which no shift depends on: Si 2p3/2 at 107.1 eV in SiH4 gas (our estimate from the 107.3 eV that Ozaki et al., 2016 give for Si 2p, which we take for the doublet's centre); Cl 2p3/2 at 207.39 eV in HCl gas (as given by Beach, 1985); Ge 3d5/2 at 36.85 eV in GeH4 gas (our estimate from the unresolved doublet's 36.9 eV in Perry and Jolly, 1973, on a later calibration).", "known_errors": "Our lab check was on bare and ended faces of Si, Ge, diamond and SiC, small organic molecules on Si and Ge, and bare III–V faces. r²SCAN missed 31 measured shifts between two lines of one element in one sample by 0.12 eV on average, or 25% of their mean size (HSE06 by 0.12 eV and PBEsol by 0.14 eV), and by 0.6 at most, and had the right sign in 24 of the 25 of 0.2 eV or more. It missed 6 distances between lines of unlike elements by 0.17 eV on average, or 0.06% (HSE06 by 0.16 eV and PBEsol by 0.24 eV), and by 0.3 at most. In a change of those from one species or surface to another it missed by 0.23 eV, or 25% of the changes' mean size. That met our own marks. It had no case like this one, with such a species on this sort of substrate, so these values' errors may be larger. On the molecules by which we chose the PAW files, r²SCAN's shifts differed on average from those of all-electron PySCF, whose whole core relaxes, by 0.18 eV for Si (7%; 6 molecules; 0.11 eV in the final-state part alone), 0.09 eV for Cl (3%; 7 molecules; 0.03 eV in the final-state part alone) and 0.04 eV for Ge (1%; 5 molecules; 0.10 eV in the final-state part alone). In tests on a few insulators and semiconductors, a line moved by 0.03 eV on average and 0.16 at most with the holes twice as far apart, at the same coverage (21 holes, in PBEsol); by 0.03 eV on average and 0.10 at most with a thicker slab (9 holes, in PBEsol); by 0.01 eV on average and 0.08 at most with a finer k-mesh (15 holes, in PBEsol); by 0.03 eV on average and 0.13 at most with a cutoff of 600 eV and exact projectors (9 holes, in r²SCAN). Between our thin slabs of one compound, the distance of the substrate's own lines from each other varies by up to about 0.4 eV (0.7 in SrTiO₃). No shift of a surface species from a free molecule was checked against measurements, and such a one also has the error of the face's vacuum level. The lines are for this coverage, and include the field of the species in the other cells. In three PBEsol tests outside metals, a quarter of the coverage moved a line by 0.14 to 0.37 eV, or 14 to 27% of the species' change to the vacuum level. A line also depends on its structure: bonds 0.02 Å shorter moved one molecule's Hf 4f by 0.22 eV.", "substrate": {"about": "Its own lines are of a hole on one atom near the clean slab's middle, which is only 4 Å under its outermost atoms, moved by their initial-state shifts to the mean of that element's atoms there.", "binding_energy_eV": {"Si 2p3/2": {"r²SCAN": 103.95, "HSE06": 104.0, "PBEsol": 104.08}, "Ge 3d5/2": {"r²SCAN": 33.63, "HSE06": 33.68, "PBEsol": 33.69}}, "standard_deviation_of_those_atoms'_levels_in_r²SCAN_eV": {"Si": 0.18, "Ge": 0.12}, "electronic_permittivity_in_the_slab's_middle_in_r²SCAN": 12.1, "change_of_the_vacuum_level_from_the_clean_face's_in_r²SCAN_eV": 0.3}, "lines": [{"line": "Si 2p3/2", "atom": "Si1", "which_is": "Si in Cl2Si, bonded to 2 Cl, and to Si and Ge of the surface", "atoms_like_it_with_itself": 1, "bond_lengths_ang": {"Cl": [2.07, 2.07], "surface Si": [2.34], "surface Ge": [2.37]}, "height_over_the_clean_face's_outermost_heavy_atom_ang": 1.5, "binding_energy_eV": {"r²SCAN": 105.91, "HSE06": 105.97, "PBEsol": 105.85}, "shifts": [{"from": "the substrate's own line", "eV": {"r²SCAN": 1.95, "HSE06": 1.97, "PBEsol": 1.77}, "initial-state_part_in_r²SCAN_eV": 1.33, "final-state_part_in_r²SCAN_eV": 0.62}, {"from": "free SiCl2's Si bonded to 2 Cl", "eV": {"r²SCAN": -3.32, "HSE06": -3.46, "PBEsol": -3.38}, "initial-state_part_in_r²SCAN_eV": -0.41, "final-state_part_in_r²SCAN_eV": -2.91}], "in_r²SCAN": {"bader_charge_without_and_with_the_hole_e": [1.36, 0.57], "species'_gain_of_bader_electrons_with_the_hole": 1.16, "correction_for_the_hole's_images_already_included_eV": 2.52}}, {"line": "Cl 2p3/2", "atom": "Cl2", "which_is": "Cl in Cl2Si, bonded to Si", "atoms_like_it_with_itself": 2, "bond_lengths_ang": {"Si": [2.07]}, "height_over_the_clean_face's_outermost_heavy_atom_ang": 2.8, "binding_energy_eV": {"r²SCAN": 204.1, "HSE06": 204.06, "PBEsol": 204.04}, "shifts": [{"from": "free SiCl2's Cl bonded to Si", "eV": {"r²SCAN": -2.04, "HSE06": -2.04, "PBEsol": -2.11}, "initial-state_part_in_r²SCAN_eV": -0.27, "final-state_part_in_r²SCAN_eV": -1.77}], "in_r²SCAN": {"bader_charge_without_and_with_the_hole_e": [-0.75, -0.02], "species'_gain_of_bader_electrons_with_the_hole": 0.61, "correction_for_the_hole's_images_already_included_eV": 2.75}}, {"line": "Si 2p3/2", "atom": "Si3", "which_is": "surface Si bonded to H, Si and Ge, and to Si of the species", "atoms_like_it_with_itself": 1, "bond_lengths_ang": {"H": [1.49], "Si": [2.35], "Ge": [2.39], "species Si": [2.34]}, "height_over_the_clean_face's_outermost_heavy_atom_ang": 0.1, "binding_energy_eV": {"r²SCAN": 104.14, "HSE06": 104.19, "PBEsol": 104.21}, "shifts": [{"from": "the substrate's own line", "eV": {"r²SCAN": 0.19, "HSE06": 0.19, "PBEsol": 0.13}, "initial-state_part_in_r²SCAN_eV": -0.16, "final-state_part_in_r²SCAN_eV": 0.35}], "in_r²SCAN": {"bader_charge_without_and_with_the_hole_e": [0.8, -0.53], "correction_for_the_hole's_images_already_included_eV": 2.37}}, {"line": "Ge 3d5/2", "atom": "Ge4", "which_is": "surface Ge bonded to H, Si and Ge, and to Si of the species", "atoms_like_it_with_itself": 1, "bond_lengths_ang": {"H": [1.54], "Si": [2.4], "Ge": [2.44], "species Si": [2.37]}, "height_over_the_clean_face's_outermost_heavy_atom_ang": 0.1, "binding_energy_eV": {"r²SCAN": 33.93, "HSE06": 33.98, "PBEsol": 33.95}, "shifts": [{"from": "the substrate's own line", "eV": {"r²SCAN": 0.29, "HSE06": 0.3, "PBEsol": 0.26}, "initial-state_part_in_r²SCAN_eV": 0.02, "final-state_part_in_r²SCAN_eV": 0.27}], "in_r²SCAN": {"bader_charge_without_and_with_the_hole_e": [0.09, -0.42], "correction_for_the_hole's_images_already_included_eV": 2.38}}], "agreement_of_the_functionals": {"shifts_whose_sign_they_agree_on": 5, "shifts_whose_sign_they_disagree_on": 0, "their_mean_span": "0.10 eV, or 6% of the shifts' mean size"}, "clean_face's_top_atoms'_binding_energies_in_r²SCAN_eV": ["Ge bonded to H, 2 Ge and Si, 0.0 Å deep: 33.85", "Si bonded to H and 3 Ge, 0.0 Å deep: 104.17", "Ge bonded to H, 2 Si and Ge, 0.0 Å deep: 33.84", "Ge bonded to H and 3 Si, 0.0 Å deep: 33.86", "Si bonded to H, Si and 2 Ge, 0.1 Å deep: 104.14", "Si bonded to H, 2 Si and Ge, 0.1 Å deep: 104.13", "Ge bonded to Si and 3 Ge, 1.2 Å deep: 33.63", "Si bonded to Si and 3 Ge, 1.3 Å deep: 103.95"], "structure": {"about": "In Å, with z along the outward normal. The atoms with lines are numbered, and the rest of the species and the slab's nearest atoms follow.", "cell_ang": [[11.067, 0.0, 0.0], [0.0, 11.067, 0.0], [0.0, 0.0, 22.0]], "atoms": ["Si1 0.00 0.00 0.00", "Cl2 -1.13 -1.13 1.31", "Si3 1.33 -1.34 -1.38", "Ge4 -1.39 1.36 -1.36", "Cl 1.19 1.22 1.17", "H 2.18 -2.23 -0.54", "H -2.30 2.22 -0.46", "Si -0.04 -2.65 -2.77", "Ge 2.73 0.10 -2.68", "Si -2.73 0.00 -2.80", "Ge 0.06 2.81 -2.68", "H -1.51 -3.92 -0.07", "H 4.10 1.69 -0.03", "H -4.02 -1.41 -0.16", "H 1.60 4.20 -0.12"]}, "run_times": ["the ground state of a slab in VASP, in PBEsol and then r²SCAN, with its answer to a field (83 atoms): 790 s on 16 vCPUs (AMD EPYC).", "the ground state of a slab in VASP, in PBEsol and then r²SCAN and then HSE06 (83 atoms): 1,335 s on 16 vCPUs (AMD EPYC).", "a core hole of a slab in VASP, in PBEsol and then r²SCAN, 4 runs (83 atoms): 419 to 2,279 s each on 16 vCPUs (AMD EPYC).", "a core hole of a slab in VASP, in PBEsol and then r²SCAN and then HSE06, 4 runs (83 atoms): 861 to 948 s each on 16 vCPUs (AMD EPYC, Intel Xeon)."]}